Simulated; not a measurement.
{"formula": "Al4VO7", "space_group": "Cmcm", "property": "infrared spectrum", "method": {"name": "r²SCAN+U (U = 1 eV on V), from the harmonic vibrations at Γ and the Born charges, with those charges from Berry phases, and with the electronic permittivity in HSE06", "program": "dft", "known_error": "In our tests of r²SCAN on 200 measured infrared and Raman lines of 41 crystals, half of the frequencies were within 1.6% and nine in ten within 7%, soft ones worst, but no intensity was compared with a measurement; none of those tests was on a magnet."}, "notes": ["In our tests HSE06's electronic permittivity was 5% below the measured one in MnO, and 7 to 25% below PBEsol+U's in four oxides.", "By symmetry, the optical modes are 10Ag + 11B1g + 7B2g + 8B3g, seen in Raman spectra alone; 8B1u + 10B2u + 9B3u, seen in infrared spectra alone; and 6Au, seen in neither.", "Only a few kinds of bond are examined in naming a mode's motion, so it may also stretch others.", "The lines are at their harmonic, transverse frequencies. Stability away from Γ wasn't calculated. Intensities are areas, averaged over directions and for a mole of the formula as it's written. A relative one has the largest as 100, and is null where symmetry forbids the line. Brackets give the direction of the field that is absorbed. Only the main shares of the kinetic energy are given.", "The remaining notes are on the crystal's structure and ground state.", "In our tests on oxides, the gap in r²SCAN with a U missed measured ones by 0.5 eV on average, and was about as often too wide as too narrow.", "r²SCAN+U can choose the wrong magnetic order, or give one to a crystal that really has none."], "caution": "The crystal's structure or ground state is in some doubt; see the notes after the results.", "values": {"infrared_active_lines": 27, "strongest_line_cm-1": 760, "its_intensity_km_per_mol": 1330, "total_intensity_km_per_mol": 7899, "highest_polar_longitudinal_frequency_cm-1": 970, "lines": [{"frequency_cm-1": 83, "symmetry": "B1g", "relative_intensity": null, "raman_active": true, "kinetic_energy": "O 65%, V 20%"}, {"frequency_cm-1": 110, "symmetry": "B2g", "relative_intensity": null, "raman_active": true, "kinetic_energy": "O 73%, Al 27%"}, {"frequency_cm-1": 124, "symmetry": "B3g", "relative_intensity": null, "raman_active": true, "kinetic_energy": "V 49%, O 30%, Al 21%"}, {"frequency_cm-1": 171, "symmetry": "B1g", "relative_intensity": null, "raman_active": true, "kinetic_energy": "Al 58%, O 38%"}, {"frequency_cm-1": 177, "symmetry": "Ag", "relative_intensity": null, "raman_active": true, "kinetic_energy": "V 70%, O 18%"}, {"frequency_cm-1": 178, "symmetry": "Au", "relative_intensity": null, "raman_active": false, "kinetic_energy": "O 66%, Al 34%"}, {"frequency_cm-1": 178, "symmetry": "B1u (∥ c)", "relative_intensity": 2, "raman_active": false, "kinetic_energy": "O 70%, Al 19%"}, {"frequency_cm-1": 214, "symmetry": "B2g", "relative_intensity": null, "raman_active": true, "kinetic_energy": "Al 68%, O 32%"}, {"frequency_cm-1": 217, "symmetry": "Ag", "relative_intensity": null, "raman_active": true, "kinetic_energy": "Al 57%, O 31%"}, {"frequency_cm-1": 225, "symmetry": "B1u (∥ c)", "relative_intensity": 16, "raman_active": false, "kinetic_energy": "O 84%"}, {"frequency_cm-1": 225, "symmetry": "B3g", "relative_intensity": null, "raman_active": true, "kinetic_energy": "O 70%, Al 29%"}, {"frequency_cm-1": 225, "symmetry": "B1u (∥ c)", "relative_intensity": 0, "raman_active": false, "kinetic_energy": "V 40%, Al 34%, O 26%"}, {"frequency_cm-1": 226, "symmetry": "B2u (∥ b)", "relative_intensity": 6, "raman_active": false, "kinetic_energy": "V 64%, O 27%"}, {"frequency_cm-1": 235, "symmetry": "B3u (∥ a)", "relative_intensity": 1, "raman_active": false, "kinetic_energy": "V 44%, O 35%, Al 20%"}, {"frequency_cm-1": 237, "symmetry": "B1g", "relative_intensity": null, "raman_active": true, "kinetic_energy": "V 66%, O 24%"}, {"frequency_cm-1": 241, "symmetry": "B2g", "relative_intensity": null, "raman_active": true, "kinetic_energy": "Al 53%, O 47%"}, {"frequency_cm-1": 273, "symmetry": "Au", "relative_intensity": null, "raman_active": false, "kinetic_energy": "O 56%, Al 44%"}, {"frequency_cm-1": 278, "symmetry": "B2u (∥ b)", "relative_intensity": 0, "raman_active": false, "kinetic_energy": "O 78%"}, {"frequency_cm-1": 279, "symmetry": "B3u (∥ a)", "relative_intensity": 12, "raman_active": false, "kinetic_energy": "O 48%, V 30%, Al 21%"}, {"frequency_cm-1": 280, "symmetry": "B1g", "relative_intensity": null, "raman_active": true, "kinetic_energy": "Al 53%, O 46%"}, {"frequency_cm-1": 287, "symmetry": "Ag", "relative_intensity": null, "raman_active": true, "kinetic_energy": "O 78%, Al 22%"}, {"frequency_cm-1": 294, "symmetry": "B3g", "relative_intensity": null, "raman_active": true, "kinetic_energy": "O 56%, V 26%, Al 18%"}, {"frequency_cm-1": 301, "symmetry": "B1u (∥ c)", "relative_intensity": 3, "raman_active": false, "kinetic_energy": "O 53%, Al 47%"}, {"frequency_cm-1": 313, "symmetry": "B3u (∥ a)", "relative_intensity": 19, "raman_active": false, "kinetic_energy": "O 82%, Al 17%"}, {"frequency_cm-1": 327, "symmetry": "B1g", "relative_intensity": null, "raman_active": true, "kinetic_energy": "O 67%, Al 30%"}, {"frequency_cm-1": 338, "symmetry": "B3g", "relative_intensity": null, "raman_active": true, "kinetic_energy": "O 68%, V 21%"}, {"frequency_cm-1": 342, "symmetry": "Au", "relative_intensity": null, "raman_active": false, "kinetic_energy": "O 67%, Al 33%"}, {"frequency_cm-1": 359, "symmetry": "B1u (∥ c)", "relative_intensity": 11, "raman_active": false, "kinetic_energy": "O 46%, Al 37%, V 17%"}, {"frequency_cm-1": 370, "symmetry": "B2u (∥ b)", "relative_intensity": 19, "raman_active": false, "kinetic_energy": "O 76%, Al 22%"}, {"frequency_cm-1": 371, "symmetry": "Ag", "relative_intensity": null, "raman_active": true, "kinetic_energy": "O 94%"}, {"frequency_cm-1": 380, "symmetry": "B2g", "relative_intensity": null, "raman_active": true, "kinetic_energy": "O 74%, Al 26%"}, {"frequency_cm-1": 400, "symmetry": "B3u (∥ a)", "relative_intensity": 0, "raman_active": false, "kinetic_energy": "O 49%, Al 49%"}, {"frequency_cm-1": 409, "symmetry": "B3g", "relative_intensity": null, "raman_active": true, "kinetic_energy": "O 54%, Al 43%"}, {"frequency_cm-1": 419, "symmetry": "B2u (∥ b)", "relative_intensity": 0, "raman_active": false, "kinetic_energy": "Al 48%, O 48%"}, {"frequency_cm-1": 436, "symmetry": "Ag", "relative_intensity": null, "raman_active": true, "kinetic_energy": "O 45%, Al 42%"}, {"frequency_cm-1": 438, "symmetry": "B2u (∥ b)", "relative_intensity": 3, "raman_active": false, "kinetic_energy": "Al 60%, O 39%"}, {"frequency_cm-1": 463, "symmetry": "B3u (∥ a)", "relative_intensity": 5, "raman_active": false, "kinetic_energy": "Al 55%, O 42%"}, {"frequency_cm-1": 490, "symmetry": "B1g", "relative_intensity": null, "raman_active": true, "kinetic_energy": "O 68%, Al 27%"}, {"frequency_cm-1": 505, "symmetry": "Ag", "relative_intensity": null, "raman_active": true, "kinetic_energy": "O 63%, Al 37%"}, {"frequency_cm-1": 558, "symmetry": "B2u (∥ b)", "relative_intensity": 27, "raman_active": false, "kinetic_energy": "O 51%, Al 47%"}, {"frequency_cm-1": 594, "symmetry": "B3u (∥ a)", "relative_intensity": 51, "raman_active": false, "kinetic_energy": "O 80%, Al 20%"}, {"frequency_cm-1": 606, "symmetry": "B1g", "relative_intensity": null, "raman_active": true, "kinetic_energy": "Al 52%, O 48%"}, {"frequency_cm-1": 609, "symmetry": "B3g", "relative_intensity": null, "raman_active": true, "kinetic_energy": "O 68%, Al 32%"}, {"frequency_cm-1": 635, "symmetry": "B1g", "relative_intensity": null, "raman_active": true, "kinetic_energy": "Al 71%, O 28%", "motion": "stretches Al–O"}, {"frequency_cm-1": 643, "symmetry": "Au", "relative_intensity": null, "raman_active": false, "kinetic_energy": "Al 51%, O 49%", "motion": "stretches Al–O"}, {"frequency_cm-1": 652, "symmetry": "B1u (∥ c)", "relative_intensity": 76, "raman_active": false, "kinetic_energy": "Al 60%, O 40%", "motion": "stretches Al–O"}, {"frequency_cm-1": 663, "symmetry": "B2g", "relative_intensity": null, "raman_active": true, "kinetic_energy": "Al 62%, O 38%", "motion": "stretches Al–O"}, {"frequency_cm-1": 690, "symmetry": "B2u (∥ b)", "relative_intensity": 22, "raman_active": false, "kinetic_energy": "Al 64%, O 35%", "motion": "stretches Al–O"}, {"frequency_cm-1": 697, "symmetry": "Ag", "relative_intensity": null, "raman_active": true, "kinetic_energy": "O 76%, Al 23%", "motion": "stretches Al–O"}, {"frequency_cm-1": 703, "symmetry": "Ag", "relative_intensity": null, "raman_active": true, "kinetic_energy": "O 51%, Al 49%", "motion": "stretches Al–O"}, {"frequency_cm-1": 707, "symmetry": "B1u (∥ c)", "relative_intensity": 74, "raman_active": false, "kinetic_energy": "O 67%, Al 33%", "motion": "stretches Al–O"}, {"frequency_cm-1": 709, "symmetry": "Au", "relative_intensity": null, "raman_active": false, "kinetic_energy": "O 83%, Al 17%", "motion": "stretches Al–O"}, {"frequency_cm-1": 710, "symmetry": "B2g", "relative_intensity": null, "raman_active": true, "kinetic_energy": "O 66%, Al 34%", "motion": "stretches Al–O"}, {"frequency_cm-1": 734, "symmetry": "B1g", "relative_intensity": null, "raman_active": true, "kinetic_energy": "O 77%, Al 23%", "motion": "stretches Al–O"}, {"frequency_cm-1": 743, "symmetry": "B2u (∥ b)", "relative_intensity": 17, "raman_active": false, "kinetic_energy": "O 73%, Al 27%", "motion": "stretches Al–O"}, {"frequency_cm-1": 746, "symmetry": "B3g", "relative_intensity": null, "raman_active": true, "kinetic_energy": "O 78%, Al 21%", "motion": "stretches Al–O"}, {"frequency_cm-1": 750, "symmetry": "Ag", "relative_intensity": null, "raman_active": true, "kinetic_energy": "O 68%, Al 32%", "motion": "stretches Al–O"}, {"frequency_cm-1": 760, "symmetry": "B3u (∥ a)", "relative_intensity": 100, "raman_active": false, "kinetic_energy": "O 73%, Al 26%", "motion": "stretches Al–O"}, {"frequency_cm-1": 763, "symmetry": "B2u (∥ b)", "relative_intensity": 14, "raman_active": false, "kinetic_energy": "O 57%, Al 43%", "motion": "stretches Al–O"}, {"frequency_cm-1": 807, "symmetry": "B1g", "relative_intensity": null, "raman_active": true, "kinetic_energy": "O 67%, Al 33%", "motion": "stretches Al–O"}, {"frequency_cm-1": 821, "symmetry": "B2g", "relative_intensity": null, "raman_active": true, "kinetic_energy": "O 70%, Al 30%", "motion": "stretches Al–O"}, {"frequency_cm-1": 825, "symmetry": "B1u (∥ c)", "relative_intensity": 22, "raman_active": false, "kinetic_energy": "O 71%, Al 29%", "motion": "stretches Al–O"}, {"frequency_cm-1": 827, "symmetry": "Au", "relative_intensity": null, "raman_active": false, "kinetic_energy": "O 79%, Al 21%", "motion": "stretches Al–O"}, {"frequency_cm-1": 827, "symmetry": "B3u (∥ a)", "relative_intensity": 6, "raman_active": false, "kinetic_energy": "O 71%, Al 28%", "motion": "stretches Al–O"}, {"frequency_cm-1": 834, "symmetry": "B3g", "relative_intensity": null, "raman_active": true, "kinetic_energy": "O 75%, Al 25%", "motion": "stretches Al–O"}, {"frequency_cm-1": 840, "symmetry": "B1g", "relative_intensity": null, "raman_active": true, "kinetic_energy": "O 72%, Al 28%", "motion": "stretches Al–O"}, {"frequency_cm-1": 854, "symmetry": "B2u (∥ b)", "relative_intensity": 78, "raman_active": false, "kinetic_energy": "O 75%, Al 25%", "motion": "stretches Al–O"}, {"frequency_cm-1": 865, "symmetry": "Ag", "relative_intensity": null, "raman_active": true, "kinetic_energy": "O 76%, Al 24%", "motion": "stretches Al–O"}, {"frequency_cm-1": 873, "symmetry": "B3u (∥ a)", "relative_intensity": 8, "raman_active": false, "kinetic_energy": "O 77%, Al 23%", "motion": "stretches Al–O"}]}, "structure": {"cell": {"a": 12.802, "b": 7.168, "c": 5.991}, "sites": [["Al", "8e", 0.1948, 0, 0], ["Al", "8g", 0.1126, 0.3424, 0.25], ["V", "4c", 0, 0.771, 0.25], ["O", "4c", 0, 0.4787, 0.25], ["O", "8g", 0.2294, 0.4812, 0.25], ["O", "16h", 0.1168, 0.199, 0.0134]], "relaxed_in": "r²SCAN+U (U = 1 eV on V)", "starting_structure": "a calculated one from the Alexandria database"}, "ground_state": {"method": "r²SCAN+U", "program": "dft", "energy_above_hull_meV_per_atom": 103, "magnetic_order": "antiferromagnetic"}, "notes_on_the_results": {"notes": ["The Born charges, as means over directions and each element's atoms, are 2.68 for Al, 2.17 for V and −1.84 for O. A line's dipole needn't follow from the mean Born charges, since their principal values run from 1.72 to 2.59 for V and from −2.27 to −1.32 for O.", "The remaining notes are on the crystal's structure and ground state.", "The lowest calculated mixture of competing phases rests on the fitted energy of V, with which that metal's compounds are usually off by 0.1 eV for each of its atoms, and seldom by over 0.3. Alloys and other metal-rich compounds of V are left out in r²SCAN+U, and one of them might lower the mixture."]}, "run_times": {"this_property": ["r²SCAN+U finite-difference Γ-point phonons with their ground state (24 atoms, 75 k-points, spin-polarised): 9.2 min on 16 vCPUs (AMD EPYC).", "r²SCAN+U single point with Berry-phase polarisation, 24 runs (24 atoms, 80 k-points, spin-polarised): 11 to 28 s each on 16 vCPUs (AMD EPYC), summing to 8.0 min.", "HSE06 single point (24 atoms, 16 k-points, spin-polarised): 35 s on 16 vCPUs (AMD EPYC).", "HSE06 DFPT permittivity and Born charges with their ground state (24 atoms, 16 k-points, further k-points of its own for the field's response, spin-polarised): 2.4 min on 32 vCPUs (AMD EPYC).", "Together these used 6.0 vCPU-hours."]}}